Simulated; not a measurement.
{"formula": "Ti3AlN", "space_group": "C2/m", "property": "electric field gradients and quadrupole couplings", "method": {"name": "r²SCAN", "program": "dft", "known_error": "In our tests on 74 crystals, 83 quadrupole couplings of various elements lay typically 10% from the measured ones, and within 25% four times in five, though small ones can be far off."}, "notes": ["The gradients are for atoms at rest. Vzz is the tensor's principal value of largest size. A coupling is the size of eQVzz/h, for the isotope's tabulated quadrupole moment Q (Stone, IAEA, INDC(NDS)-0833, 2021). A site's number counts its element's sites in the structure's order."], "caution": "Some of these results are doubtful; see the notes after them.", "values": {"sites": {"Ti1": {"Vzz_1e21_V_per_m2": 4.31, "asymmetry": 0.59, "isotope": "49Ti", "quadrupole_coupling_size_MHz": 25.7, "highest_NQR_line_MHz": 5.32}, "Ti2": {"Vzz_1e21_V_per_m2": -4.1, "asymmetry": 0.58, "isotope": "49Ti", "quadrupole_coupling_size_MHz": 24.5, "highest_NQR_line_MHz": 5.06}, "Ti3": {"Vzz_1e21_V_per_m2": 4.2, "asymmetry": 0.97, "isotope": "49Ti", "quadrupole_coupling_size_MHz": 25.1, "highest_NQR_line_MHz": 4.82}, "Al": {"Vzz_1e21_V_per_m2": -1.87, "asymmetry": 0.68, "Vzz_axis": "along b", "isotope": "27Al", "quadrupole_coupling_size_MHz": 6.64, "highest_NQR_line_MHz": 1.85}, "N": {"Vzz_1e21_V_per_m2": 0.3, "asymmetry": 0.97, "isotope": "14N", "quadrupole_coupling_size_MHz": 0.147, "highest_NQR_line_MHz": 0.145}}}, "structure": {"cell": {"a": 9.635, "b": 4.16, "c": 7.599, "beta": 113.77}, "sites": [["Ti", "4i", 0.109, 0, 0.1974], ["Ti", "4i", 0.1332, 0, 0.6659], ["Ti", "4i", 0.356, 0, 0.058], ["Al", "4i", 0.3917, 0, 0.5687], ["N", "4i", 0.1232, 0, 0.9319]], "relaxed_in": "r²SCAN", "starting_structure": "a calculated one from the Alexandria database"}, "ground_state": {"method": "r²SCAN", "program": "dft", "energy_above_hull_meV_per_atom": 71, "magnetic_order": "none"}, "notes_on_the_results": {"notes": ["By Löwdin's projections, Al's p orbital along the axis of Vzz holds 0.95 electrons, and the two across it 0.86 each on average. These counts move charge from anions to cations, so they compare only between sites with like neighbours, and to about 0.03 electron. In our tests an imbalance of under 0.2 electron followed the gradient poorly.", "At Ti1, Ti2, Ti3 and N, a coarser mesh of k-points may change the gradient by up to a quarter, or by 0.04 × 10²¹ V/m² where it is small.", "Where the asymmetry is near 1, Vzz's sign and axis say little.", "The remaining notes are on the crystal's structure and ground state.", "The crystal lies 71 meV per atom above another structure of this formula, one built by analogy with a form of Hf₃AlN, in space group Cmcm.", "Another structure of this formula, one from the Materials Project in space group Pm-3m, lies 16 meV per atom below the crystal."]}, "run_times": {"this_property": ["r²SCAN single point with electric field gradients, 2 runs (10 atoms): 18 s (1,512 k-points) and 33 s (3,200 k-points) on 16 vCPUs (AMD EPYC).", "r²SCAN single point (10 atoms, 720 k-points): 13 s on 16 vCPUs (AMD EPYC).", "Together these used 17 vCPU-minutes."]}}